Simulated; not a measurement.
{"formula": "GeP", "space_group": "Cmc2_1", "property": "spin–orbit splittings at the band edges", "method": {"name": "r²SCAN with spin–orbit coupling", "program": "dft", "known_error": "In our tests on 11 semiconductors with no atom heavier than tellurium, r²SCAN's split-off energies were typically 5% under the measured ones (in Carrier and Wei, arXiv:cond-mat/0403409), while its gaps are usually too narrow, and its spin splittings have had only one test against measurement (Sakano et al., arXiv:1205.3005)."}, "notes": ["The bands, and so the gap, were made self-consistent with spin–orbit coupling, with no atom moved.", "Coordinates of k are in the reciprocal axes of the conventional cell."], "caution": "The crystal's structure or ground state is in some doubt; see the notes after the results.", "structure": {"cell": {"a": 3.617, "b": 21.302, "c": 13.703}, "sites": [["Ge", "4a", 0, 0.0598, 0], ["Ge", "4a", 0, 0.1712, 0.043], ["Ge", "4a", 0, 0.2016, 0.6181], ["Ge", "4a", 0, 0.2044, 0.4392], ["Ge", "4a", 0, 0.4325, 0.9241], ["Ge", "4a", 0, 0.4353, 0.1033], ["P", "4a", 0, 0.0002, 0.6464], ["P", "4a", 0, 0.1138, 0.3431], ["P", "4a", 0, 0.2311, 0.8967], ["P", "4a", 0, 0.3094, 0.6483], ["P", "4a", 0, 0.3447, 0.1993], ["P", "4a", 0, 0.4597, 0.3945]], "relaxed_in": "r²SCAN+rVV10", "starting_structure": "a guess, made by putting other elements into another crystal's structure, and relaxing or resizing it with learned potentials"}, "values": {"r²SCAN_gap_without_the_coupling_eV": 0.99, "r²SCAN_gap_with_the_coupling_eV": 0.98, "valence_top_at": "near k = (0.07, 0.01, 0)", "conduction_bottom_at": "near k = (0.43, 0.01, 0)", "valence_spin_splitting_meV": 3, "conduction_spin_splitting_meV": 4}, "measured": ["Measured on GeP (C2/m): band gap 0.9 eV."], "ground_state": {"method": "r²SCAN+rVV10", "program": "dft", "energy_above_hull_meV_per_atom": 0, "magnetic_order": "none"}, "notes_on_the_results": {"notes": ["Without the coupling, neither edge is a threefold level that lies clear of the other bands, so no split-off energy is given.", "Spins at the valence edge: the band's two branches lie 3.1 meV apart. The edge lies 0.121 Å⁻¹ from Γ, where time reversal makes them meet, and 26 meV higher than the band there. That is more than the splitting, so the edge has been moved by something else, and no linear coefficient describes it.", "Spins at the conduction edge: the band's two branches lie 4.1 meV apart. The edge lies 0.187 Å⁻¹ from the zone-boundary point k = (0.5, 0.5, 0), where time reversal makes them meet, and 209 meV lower than the band there. That is more than the splitting, so the edge has been moved by something else, and no linear coefficient describes it. Close to that point the band's branches part by 2αk, with α of 0.05 eV Å along [3 1 0] and next to nothing across it, which doesn't count as the edge's.", "The remaining notes are on the crystal's structure and ground state.", "At its size, the gap in r²SCAN+rVV10 is typically 20 to 40% too narrow, by our tests, and can be under half the real one."]}, "run_times": {"this_property": ["r²SCAN single point (24 atoms, 20 k-points): 22 s on 4 vCPUs (Intel Xeon).", "r²SCAN single point (24 atoms, 80 k-points): 16 s on 16 vCPUs (AMD EPYC).", "r²SCAN single point with band energies, 2 runs (24 atoms, 20 k-points): 12 s (bands at 14 k-points) and 21 s (bands at 66 k-points) on 16 vCPUs (AMD EPYC).", "r²SCAN single point with band energies (24 atoms, 20 k-points, bands at 8 k-points): 50 s on 4 vCPUs (Intel Xeon).", "r²SCAN+SOC single point with band energies (24 atoms, 20 k-points, with a search for the band edges over many further k-points): 2.5 min on 16 vCPUs (Intel Xeon).", "Together these used 57 vCPU-minutes."]}}